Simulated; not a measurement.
{"film": "amorphous InGaZnO₄ of low density (4.75 g/cm³)", "defect": "an oxygen vacancy", "method": "Plane-wave PAW DFT in VASP 6.6.1, with the potentials In_d, Ga_d_GW, Zn, O and H, at 450 eV, in a periodic amorphous cell of about 72 metal atoms, made self-consistent at the one k-point (¼, ¼, ¼). Each run begins with a rough one in PBEsol, which in a charged cell gives a BRMIX warning, as it starts from neutral atoms. Every run is a single point at a structure that r²SCAN relaxed in our DFT code, in a cell that a learned potential had quenched. A defect's structure is a minimum from a search about one site. It needn't be the lowest there, nor its charge the stable one. The cell has one defect for about 100 O, and a uniform background cancels any charge. Its O are matched to the perfect film's by the least movement, which also names any vacant site, and a distance from the defect is from the nearest of that site and its H. r²SCAN and LAK are meta-GGAs, and HSE06 is a screened hybrid. A shift is a core electron's binding energy, as XPS sees it, less its element's mean in the perfect cell. An initial-state shift has no hole, and is that of the depth of r²SCAN's 1s level, for the metals too. A shift with the hole comes from the cost in total energy of taking an electron from one atom's O 1s, In 3d, Ga 2p or Zn 2p shell and out of the cell, while the valence electrons relax, without spin, and the atoms and the other core electrons are held. That cost less the 1s level's depth is set against its mean over eight O, or two atoms of that metal, drawn at random from the perfect cell, and the difference is added to the initial-state shift. A defect's cell is aligned with the perfect one on the levels of the half of the atoms that lie furthest from the defect. The atoms described are any hydroxyl's O, the nearest metal to any H on metal and, where electrons are trapped, the nearby metal or pair of metals whose spheres gain most s electrons in r²SCAN. Beside an H, those must also match the metals that hold the electrons in our DFT code. If that leaves no O or no metal, the most changed one is added, which is that within 4 Å whose 1s level the defect moves most, up or down. In, Ga and Zn count as bonded to O within 2.65, 2.35 and 2.5 Å, and to H within 2.45, 2.2 and 2.25, and H to O within 1.3.", "film's_making": "The film is modelled by 8 cubic, periodic and stoichiometric cells of 168 atoms, with no surface and no hydrogen of their own. A learned potential cooled each from a melt, at 10 K/ps from 1,900 to 700 K, in a swollen box that it then released, which left it less dense, with wider voids. r²SCAN relaxed the cells to zero pressure, though a cube keeps a shear stress of about 1 GPa, and aged them: it put a vacancy (neutral, and +2) or a proton at each O, or a hydride beside each metal atom, relaxed, undid that and relaxed again, and kept any form that was over 0.04 eV lower with no O–O or metal–metal bond. A wider search can still find lower ones. A sputtered or ALD film isn't made so, and its structure may differ.", "known_errors": "An initial-state shift can have the wrong sign beside a defect: in our first 450 or so defects, r²SCAN's hole added 0.4 to 1.0 eV at a hydroxyl, and took 0.3 to 1.0 eV from a metal with trapped electrons, 0.2 ± 0.1 from a hydride's metal and 0.1 ± 0.2 from an O beside a vacancy. Beside a charged defect that was alone, with no free carriers, the shifts would be roughly 0.2 eV higher for each positive charge and lower for each negative one, which can be 100% of them, and that isn't added. The few drawn atoms leave the zero of the shifts with a hole unsure by about 0.04 eV, or 8% of a shift of 0.5 eV. In five defects' cells, a cutoff of 600 eV or four k-points moved r²SCAN's shifts by at most 0.01 eV, or 2% of their mean size. Between gases, such shifts were within about 5% of those of PySCF with all electrons, though each metal had only two or three gases. No larger cell was tried, and no second code has repeated a film.", "lab_check": "Against hydroxyls' measured O 1s shifts in eight crystalline hydroxides and oxyhydroxides, r²SCAN's were 14% (0.16 eV) off on average, mostly too small, which passes our bar of 25%. LAK's and HSE06's were 12% off. In amorphous InGaZnO₄, ZnGa₂O₄ and ZnAl₂O₄, seven separations of O 1s from a metal's line, less the same in that metal's own oxide, were 92% (0.23 eV) off in r²SCAN, which misses that bar, though the sources themselves scatter by 0.1 to 0.3 eV. The shifts of metal–metal bonds in GaSe and InSe had the right sign and were 33% too small, but are too few for a test. No shift at a vacancy or a hydride was checked.", "series": "XPS shifts: oxygen vacancies in amorphous InGaZnO₄ of low density (4.75 g/cm³)", "cell": {"name": "cell 8, site 114", "atoms_with_no_defect": "In24 Ga24 Zn24 O96", "side_Å": 13.98, "film's_density_g/cm³": 4.75}, "charge": "+2", "metals_about_the_vacant_site_in_the_perfect_film": "InGa2", "atoms_within_4_Å_of_the_defect_or_described_below,_by_their_numbers_in_this_cell,_xyz_in_Å": "the vacant site: 0.00 0.00 0.00; In 8: 1.65 -0.98 -0.50; O 110: -0.29 -1.60 -1.19; O 93: -1.94 1.82 0.35; O 96: -1.09 -2.03 1.43; Ga 45: -1.93 -1.92 -0.37; O 163: 2.74 0.74 -0.25; Ga 27: -0.56 2.74 1.10; O 152: 2.05 -1.85 1.33; Ga 46: 0.49 -2.07 2.34; O 109: -0.02 1.96 2.62; O 80: -3.23 -0.63 0.18; O 162: 1.03 3.37 0.22; Ga 44: 2.62 2.52 0.35; O 103: 2.13 -2.13 -2.12; Zn 71: -3.25 0.83 1.58; Ga 39: 0.39 -2.54 -2.74; Zn 58: -0.18 0.46 3.78; O 134: 0.97 -0.99 3.70", "about_this_form": ["The film doesn't go back once this defect is undone, so its changes include a lasting rearrangement."], "atoms": [{"line": "O 1s of atom 96", "is": "the most changed O within 4 Å", "neighbours_(and_how_many_O_each_metal_has)": "Ga at 1.83 Å (4 O), Ga at 1.93 Å (5 O), Ga at 1.99 Å (5 O)", "from_the_defect_Å": 2.71, "in_the_perfect_film": "Ga at 1.85 Å (4 O), Ga at 1.86 Å (4 O), Ga at 1.97 Å (4 O)", "moved_from_there_Å": 0.35, "initial-state_shift_in_r²SCAN_eV": 0.02, "of_which_the_change_from_the_perfect_film_eV": -0.54, "shift_with_the_hole_eV": {"r²SCAN": 0.21, "LAK": 0.24, "HSE06": 0.24}}, {"line": "Ga 2p of atom 39", "is": "the most changed metal within 4 Å", "neighbours": "O at 1.81, 1.87, 1.90 and 1.93 Å; nearest metal Zn at 2.94 Å", "from_the_defect_Å": 3.75, "in_the_perfect_film": "O at 1.83, 1.85, 1.86 and 1.90 Å; nearest metal Zn at 2.94 Å", "moved_from_there_Å": 0.36, "initial-state_shift_in_r²SCAN_eV": 0.02, "of_which_the_change_from_the_perfect_film_eV": 0.16, "shift_with_the_hole_eV": {"r²SCAN": 0.02, "LAK": 0.04, "HSE06": 0.03}}], "other_atoms_within_4_Å": {"columns": "the atom (and its neighbours), its distance from the defect in Å, its initial-state shift in r²SCAN, and the change in that from the perfect film, in eV", "rows": ["In 8 (4 O) 1.98 0.57 0.13", "O 110 (InGa2) 2.02 0.31 0.44", "O 93 (InGaZn) 2.68 -0.30 -0.06", "Ga 45 (5 O, was 4 O) 2.75 0.15 -0.08", "O 163 (In2Ga) 2.85 0.51 0.07", "Ga 27 (4 O) 3.01 -0.05 0.02", "O 152 (InGaZn2) 3.06 0.37 -0.16", "Ga 46 (4 O) 3.16 -0.08 -0.07", "O 109 (InGaZn) 3.27 -0.10 0.20", "O 80 (In2GaZn) 3.30 0.23 -0.26", "O 162 (Ga2Zn) 3.53 0.45 0.03", "Ga 44 (4 O) 3.65 0.24 -0.13", "O 103 (In2Ga) 3.68 -0.09 -0.30", "Zn 71 (5 O) 3.70 0.06 0.09", "Zn 58 (4 O) 3.82 -0.56 0.07", "O 134 (GaZn2) 3.95 -0.28 0.07"]}, "initial-state_shifts_in_r²SCAN_of_the_cell's_95_O": {"mean_change_from_the_perfect_film_of_the_10_within_4_Å_eV": -0.05, "greatest_eV": {"here": 0.94, "at_the_same_sites_in_the_perfect_film": 0.72}, "number_over_+0.8_eV": {"here": 1, "at_the_same_sites_in_the_perfect_film": 0}}, "rough_addition_to_the_shifts_beside_the_defect_if_it_were_alone,_with_no_background_or_free_carriers,_as_a_point_charge_in_the_film's_calculated_static_permittivity_eV": 0.59, "mean_seconds_for_one_hole_on_16_vCPUs,_with_the_last_two_starting_from_r²SCAN's_orbitals": {"the start in PBEsol": 460, "r²SCAN": 692, "LAK": 795, "HSE06": 3225}, "run_times": ["r²SCAN ground state, with core levels and field gradients, in VASP, 2 runs (167 to 168 atoms): 868 to 932 s each on 16 vCPUs (AMD EPYC, Intel Xeon).", "single points with a core hole in r²SCAN, then LAK, then HSE06, in VASP, 2 runs (167 atoms): 5,074 to 5,272 s each on 16 vCPUs (AMD EPYC, Intel Xeon).", "LAK ground state, with core levels and field gradients, in VASP (167 atoms): 1,325 s on 16 vCPUs (AMD EPYC).", "HSE06 ground state, with core levels and field gradients, in VASP (167 atoms): 3,463 s on 16 vCPUs (Intel Xeon)."]}